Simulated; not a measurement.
{"formula": "Co3S4", "space_group": "Fd-3m", "property": "relaxed structure and ground state", "method": {"name": "optB88-vdW", "program": "VASP 6.6.1", "in_general": "The crystal is relaxed with density functional theory in VASP, a plane-wave PAW code, using optB88-vdW, a nonlocal van der Waals functional, with spin. DFT starts from a learned potential's guess (PET-MAD or PET-OMat) where that lies near the starting structure, and from the starting structure too where the guess goes far. A few collinear magnetic orders are tried wherever a moment survives, and the relaxation keeps the starting symmetry unless such an order lowers it. All this is at 0 K, for perfectly ordered crystals, without zero-point energy, spin–orbit coupling or a Hubbard U. VASP gives the energies, forces and stresses, and our own optimiser moves the atoms and the cell, with the stress corrected for the finite cutoff.", "caveats": ["This functional's exchange is a GGA's, which makes a magnetic insulator's gap far too narrow, or closes it. In our test rev-vdW-DF2 gave NiCl₂ 1.0 eV, where HSE06 gave 4.2.", "The ground state's runs didn't search the filling of the open d or f shell, so a state of lower energy, perhaps with a gap, may have been missed."]}, "notes": ["This functional's exchange is a GGA's, which makes a magnetic insulator's gap far too narrow, or closes it. In our test rev-vdW-DF2 gave NiCl₂ 1.0 eV, where HSE06 gave 4.2."], "values": {"volume_Å3_per_atom": 14.55, "density_g_per_cm3": 4.97, "formation_energy_eV_per_atom": -0.537, "band_gap_eV": 0.0, "magnetic_order": "antiferromagnetic", "net_spin_moment_μB_per_formula_unit": 0.0, "largest_atomic_spin_moment_μB": 0.6}, "structure": {"origin_choice": 2, "cell": {"a": 9.34}, "sites": [["Co", "8a", 0.125, 0.125, 0.125], ["Co", "16d", 0.5, 0.5, 0.5], ["S", "32e", 0.2576, 0.2576, 0.2576]], "relaxed_in": "optB88-vdW", "starting_structure": "a measured one from the Crystallography Open Database", "before_relaxation": {"space_group": "Fd-3m", "origin_choice": 2, "cell": {"a": 9.401}, "sites": [["Co", "8a", 0.125, 0.125, 0.125], ["Co", "16d", 0.5, 0.5, 0.5], ["S", "32e", 0.26, 0.26, 0.26]]}}, "measured": ["Measured at an unlisted temperature: a = 9.401 Å (Lundqvist and Westgren, Zeitschrift für anorganische und allgemeine Chemie, 1938; COD 1011005). Cells that old were often given in kX units, and so may be 0.2% too short. The relaxed volume is 1.9% smaller. In the measured cell, the relaxed fractional coordinates put every atom within 0.04 Å of its measured place."], "notes_on_the_results": {"notes": ["Relaxed Co₃S₄: space group Fd-3m, 14 atoms in the primitive cell, 14.55 Å³ per atom, 4.97 g/cm³", "Neighbours: Co1 has 4 S at 2.15 Å [CoS₄ tetrahedron]. Co2 has 6 S at 2.27 Å [CoS₆ octahedron, angles 86 to 94°]. S has 4 Co (1 at 2.15 and 3 at 2.27 Å). The shortest Co–Co distance is 3.30 Å.", "Formation energy: −0.537 eV per atom, from ferromagnetic hcp Co (space group P6_3/mmc) and orthorhombic S₈ (space group Fddd).", "Magnetism: undecided, since the lowest states are too close to rank with confidence. The results here are for one of them, which is antiferromagnetic, with no net moment. Spins are opposed in all of the Co1–Co1 pairs at 4.04 Å. The spins form alternating (100) layers, 2.3 Å apart. The moments within atomic spheres, whose radii are about 0.4 of each atom's shortest bond and so grow with it, are Co1 ±0.60 μB. DFT often gives a metal weak moments that the real one lacks, so these may not be real.", "This is the lowest state found from 16 collinear starts. On the structure relaxed from parallel spins, rougher runs with fewer k-points give the states these energies in meV per magnetic atom, by the share of Co1–Co1 pairs that are opposed: this order (all at 4.04 Å), −1.1; parallel (0.4 μB on Co), 0; no moments, +6.6. With each relaxed and with the full k-points, this state lies 4.0 meV per magnetic atom below the state without moments. The atoms that count as magnetic here are 1/3 of the Co.", "Band gap (optB88-vdW): none, so it is a metal. The density of states at the Fermi level, averaged over about 0.1 eV, is 0.67 per eV per atom."]}, "run_times": {"this_calculation": ["VASP, optB88-vdW single point, 46 runs (14 atoms): from 45 s (5×5×5 k-mesh, light settings) to 5.2 min (6×6×6 k-mesh, spin-polarised) on 16 vCPUs, summing to 1.9 h.", "VASP, optB88-vdW single point, 4 runs (28 atoms, 64 k-points, spin-polarised, light settings): 4.7 to 10 min each on 32 vCPUs (AMD EPYC), summing to 30 min.", "The learned potential PET-OMat, finite-difference Hessian to precondition DFT's relaxation, 10 runs (14 atoms): 8 to 10 s each on 4 vCPUs (AMD EPYC), summing to 93 s.", "VASP, optB88-vdW relaxation, 10 runs (14 atoms, 5×5×5 k-mesh): from 3.5 min (4 steps) to 13 min (spin-polarised, 7 steps) on 16 vCPUs (AMD EPYC), summing to 71 min.", "VASP, optB88-vdW single point with band energies (14 atoms, 6×6×6 k-mesh, bands at 29 k-points, spin-polarised): 5.7 min on 16 vCPUs (AMD EPYC).", "Together these used 67 vCPU-hours."]}}